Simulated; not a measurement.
{"formula": "ZnAlPS", "space_group": "R3m", "property": "lattice thermal conductivity", "of": {"temperature_K": 300}, "method": {"name": "the phonons' Boltzmann equation with three-phonon, four-phonon and isotope scattering, and wave-like tunnelling between branches, on forces from r²SCAN", "program": "The DFT code, phono3py 4.13 and FourPhonon 1.3, with our own scripts for the force constants", "known_error": "In our test of r²SCAN near 300 K on 44 crystals that are bonded in three dimensions, it lay typically 13% above single crystals' measured values and 50% above polycrystals', and one in ten was off by a factor of 2."}, "notes": ["The crystal is taken as perfectly ordered, and any mixing of its elements on one kind of site, as in a solid solution, would usually lower the conductivity, and greatly if their masses differ widely.", "The conductivity is a mean over directions, for the perfect lattice as it is at 0 K, whether or not that survives to this temperature.", "The force constants were fitted to the forces in 150 randomly displaced supercells, with Born charges found by perturbation theory with r²SCAN.", "The strongest bonds set the cubic forces' share, which says little of a loosely held atom.", "The carriers' medians are weighted by the heat that each mode carries, and that of the free path needn't be the product of the other two. These medians follow whichever modes still carry the heat, so more scattering can raise them.", "Branches are counted from the lowest at each wavevector.", "The phonons' mesh has 3,249 wavevectors, and a listed mode's share of the heat is that of all its equivalent wavevectors together. The modes nearest Γ also stand for the longer waves that the mesh misses, so their shares, and those of the lowest frequencies, depend on the mesh.", "The grains' walls are taken to scatter every phonon. The values by axis within one grain have the bulk crystal's tunnelling.", "Wavevectors q are in the reciprocal axes of the conventional cell.", "The remaining notes are on the crystal's structure and ground state.", "The gap in r²SCAN is typically 20 to 30% too narrow, by our tests."], "structure": {"cell": {"a": 3.847, "c": 18.768}, "sites": [["Zn", "3a", 0, 0, 0], ["Al", "3a", 0, 0, 0.4977], ["P", "3a", 0, 0, 0.1243], ["S", "3a", 0, 0, 0.6207]], "relaxed_in": "r²SCAN", "starting_structure": "a calculated one, made by putting other elements into a structure from the Materials Project or the Crystallography Open Database and relaxing it with the learned potential PET-OMat"}, "values": {"conductivity_W_per_m_K": 22, "conductivity_by_axis_W_per_m_K": {"a": 23, "b": 23, "c": 19}, "isotopically_pure_conductivity_W_per_m_K": 22, "conductivity_in_100_nm_grains_W_per_m_K": 9.6, "conductivity_by_axis_within_one_100_nm_grain_W_per_m_K": {"a": 11, "b": 11, "c": 6.2}, "frequency_below_which_heat_is_carried_in_100_nm_grains_cm-1": {"50%": 105, "90%": 233}, "percent_of_heat_by_the_lowest_three_branches_in_100_nm_grains": 56, "lattice_thermal_diffusivity_mm2_per_s": 12, "isochoric_heat_capacity_MJ_per_m3_K": 1.78, "heat_carriers": {"median_free_path_nm": 160, "median_speed_km_per_s": 3.3, "median_lifetime_ps": 45, "percent_of_heat_capacity_that_carries_half_the_heat": 0.7}, "frequency_below_which_heat_is_carried_cm-1": {"50%": 54, "90%": 165}, "percent_of_heat_by_frequency_cm-1": {"0 to 25": 16, "25 to 50": 30, "50 to 75": 15, "75 to 100": 12, "100 to 125": 7, "125 to 150": 6, "150 to 175": 6, "175 to 200": 3, "200 to 225": 1, "over 225": 5}, "percent_of_heat_by_branch": {"1": 30, "2": 27, "3": 20, "4": 11, "5": 7, "6": 1, "7 to 12": 4}, "modes_that_carry_the_most_heat": [{"branch": 2, "at": "q = (1/19, 0, 0)", "equivalent_wavevectors": 6, "frequency_cm-1": 20, "speed_km_per_s": 3.7, "lifetime_ps": 500, "percent_of_heat": 5.2}, {"branch": 1, "at": "q = (1/19, 0, 0)", "equivalent_wavevectors": 6, "frequency_cm-1": 18, "speed_km_per_s": 3.6, "lifetime_ps": 500, "percent_of_heat": 4.9}, {"branch": 3, "at": "q = (1/19, 0, 0)", "equivalent_wavevectors": 6, "frequency_cm-1": 35, "speed_km_per_s": 6.5, "lifetime_ps": 120, "percent_of_heat": 3.6}, {"branch": 1, "at": "q = (1/19, 0, 1/3)", "equivalent_wavevectors": 6, "frequency_cm-1": 30, "speed_km_per_s": 3.7, "lifetime_ps": 310, "percent_of_heat": 3.1}, {"branch": 3, "at": "q = (0, 0, 1/3)", "equivalent_wavevectors": 2, "frequency_cm-1": 43, "speed_km_per_s": 7.1, "lifetime_ps": 190, "percent_of_heat": 3.0}, {"branch": 1, "at": "q = (0, 1/19, 1/3)", "equivalent_wavevectors": 6, "frequency_cm-1": 24, "speed_km_per_s": 2.9, "lifetime_ps": 500, "percent_of_heat": 3.0}, {"branch": 3, "at": "q = (1/19, 0, 1/3)", "equivalent_wavevectors": 6, "frequency_cm-1": 49, "speed_km_per_s": 6.2, "lifetime_ps": 100, "percent_of_heat": 2.8}, {"branch": 2, "at": "q = (1/19, 1/19, 1/3)", "equivalent_wavevectors": 12, "frequency_cm-1": 40, "speed_km_per_s": 3.5, "lifetime_ps": 140, "percent_of_heat": 2.0}], "heat_capacity_weighted_anharmonic_linewidth_percent_of_frequency": 0.85, "cubic_forces_at_classical_thermal_displacements_percent_of_harmonic": 17, "four_phonon_percent_of_heat_carrying_phonons_scattering": 8, "tunnelling_percent_of_conductivity": 0}, "ground_state": {"method": "r²SCAN", "program": "dft", "energy_above_hull_meV_per_atom": 0, "magnetic_order": "none"}, "notes_on_the_results": {"notes": ["The conductivity would be 10% higher without four-phonon scattering, and 2% lower in the relaxation-time approximation.", "Our own correction for the longest sound waves, which phono3py's mesh samples poorly, gives 14% of the conductivity.", "By the fitted force constants, the lowest optical mode at Γ is 92 cm⁻¹, moving the atoms mostly perpendicular to c, with 33% of its kinetic energy on Zn, 33% on P and 29% on Al; and the lowest mode of the waves that double the cell, at q = (0, 0, 3/2), is 62 cm⁻¹, moving the atoms mostly perpendicular to c, with 75% of its kinetic energy on Zn and 24% on S.", "A separate calculation of its harmonic spectrum, by frozen waves, found no imaginary mode at its own wavevectors."]}, "run_times": {"this_property": ["Drawing of randomly displaced supercells: 2 s on 4 vCPUs (AMD EPYC).", "r²SCAN single point, 14 runs: from 8 s to 11 s (both of those: 32 atoms, 18 k-points) on 16 vCPUs (AMD EPYC), summing to 2.1 min.", "r²SCAN single point, 140 runs: from 8 s (16 atoms, 20 k-points) to 19 s (32 atoms, 12 k-points) on 4 vCPUs (AMD EPYC), summing to 30 min.", "r²SCAN DFPT permittivity and Born charges with their ground state (4 atoms, 196 k-points, further k-points of its own for the field's response): 19 s on 4 vCPUs (AMD EPYC).", "phono3py and FourPhonon, phonon Boltzmann transport with three-phonon scattering and randomly sampled four-phonon processes, after a fit of force constants to given forces (4 atoms, 3,249 three-phonon q-points): 1.9 min on 16 vCPUs (AMD EPYC).", "Together these used 3.1 vCPU-hours."]}}